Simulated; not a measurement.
{"property": "core-level binding energies and their shifts (XPS)", "surface": "bare AlN(10-10)", "species": "AlEt3 (triethylaluminium), after a reaction on the surface. It is split into C4H10Al (bonded to the surface's Al and N) and C2H5 (bonded to the surface's Al). Within the adsorbate 1 Al–C bond opened.", "structure_from": "r²SCAN+rVV10 in our DFT code relaxed it, after a search with a learned potential. That search was for the whole adsorbate and met this product on the way, so other products may lie lower, and the barrier to it wasn't calculated. In that functional it lies at -4.03 eV from the clean slab and the free adsorbate.", "series": ["Core levels of the products of the adsorption of compounds of Al on bare AlN(10-10), changing the ligands", "Core levels of the products of the adsorption of AlEt3 on the bare nonpolar faces of hexagonal semiconductors, changing the compound"], "slab": "The slab was cut from the bulk crystal, with 4 bilayers and a bare, relaxed back. The lowest 2 are held. Here its cell has 49 Al, 48 N, 6 C and 15 H in all, on 0.93 nm², which makes 1.08 of the added species per nm².", "definition": "A binding energy is the energy that takes one electron out of that atom's core shell, with the other electrons relaxed and the nuclei held, as in the main line of an X-ray photoelectron spectrum (XPS). It counts from the clean face's vacuum level, with the substrate's own lines held where they are on the clean face, as spectra are aligned in practice. A measured spectrum counts from the sample's Fermi level, and so lies several eV lower, so it's the distances between the lines here, the substrate's included, that compare with one. A shift is this line less the other, so that a positive one is a higher binding energy. Its initial-state part is the change in the depth of the shell's Kohn–Sham level without a hole, and its final-state part is the rest, which is negative where the hole is better screened. Satellites, multiplets and vibrations are left out.", "method": "Plane-wave PAW DFT in VASP 6.6.1, in r²SCAN, HSE06 and PBEsol, all on that one structure, with a cutoff of 450 eV, real-space projectors, Gaussian smearing of 0.05 eV, the Γ point, and the Coulomb kernel cut off across the vacuum. The PAW files are Al_GW, N_GW, C and H. Each energy is the difference of two self-consistent total energies, with and without the hole (ΔSCF). The hole is spherical and has no spin, and the rest of the core is frozen. The runs have no spin. The electron leaves the slab. Our own classical correction turns the thin slab, with a hole in every cell, into a thick solid with one hole. It treats the hole as a charge in a layered dielectric (after Komsa and Pasquarello, Phys. Rev. Lett. 110, 095505, 2013), whose permittivity is the slab's own answer to a field in r²SCAN. With a hole the bands' fillings are held, with few or no empty bands, so VASP's warnings of too few bands and of their order are expected. The energy is minimised until a step gains under 3 meV, or for at most 16 steps (twice, if those still gain over 30), in PBEsol from the ground state's orbitals, and then in each other functional from the last one's. That aims at the state which grows out of the ground state, though where the hole pulls an empty level down, electrons can drift into it. Charges are Bader's, from critic2, and count the hole's own. They're only a rough guide to a shift, since a hole makes its atom's basin swell, and the border between two atoms of one element moves easily. So a species' gain of Bader electrons overstates what the hole draws from the slab, most of all where its atom is bonded to the surface. A bond here is a distance within about 0.4 Å of the sum of two covalent radii. For H that is 0.3 Å, so a line's fragment may be named without an H that bridges to the surface.", "scale": "The calculation gives only differences, so each functional is made to match one measured line of each element, which no shift depends on: Al 2p3/2 at 72.7 eV from the Fermi level in aluminium (as given by Preobrajenski et al., 2021), with HSE06 made to match r²SCAN on AlCl3 gas instead; C 1s at 290.84 eV in CH4 gas (as given by Wang and Chong, 2025); N 1s at 405.52 eV in NH3 gas (as given by Jana and Herbert, 2023). ", "known_errors": "Our lab check was on OH, water and small molecules on oxides, half of them on TiO₂. r²SCAN missed 14 measured shifts between two lines of one element in one sample by 0.30 eV on average, or 11% of their mean size (HSE06 by 0.31 eV and PBEsol by 0.29 eV), and by 1.1 at most, and had the right sign in 14 of the 14 of 0.2 eV or more. It missed 4 distances between lines of unlike elements by 0.34 eV on average, or 0.16% (HSE06 by 0.26 eV and PBEsol by 0.53 eV), and by 0.5 at most. That met our own marks. It had no case like this one, with such a species on this sort of substrate, so these values' errors may be larger. The scale of Al is set in a metallic crystal, and carries over to other materials less well. On such scales r²SCAN's binding energies of gases were off from measurements by -0.1 to +0.1 eV for Sn, -1.2 to -0.3 eV for Ti, -1.1 to -0.3 eV for Cr, +0.3 to +0.4 eV for Fe and +0.2 to +0.9 eV for Co (at most 0.3%), and no other element was tested. A distance between such a line and another element's has that error too, and shifts between like compounds should be surer. On the molecules by which we chose the PAW files, r²SCAN's shifts differed on average from those of all-electron PySCF, whose whole core relaxes, by 0.15 eV for Al (6%; 6 molecules; 0.09 eV in the final-state part alone), 0.05 eV for C (1%; 10 molecules; 0.03 eV in the final-state part alone) and 0.04 eV for N (1%; 8 molecules; 0.02 eV in the final-state part alone). In tests on a few insulators and semiconductors, a line moved by 0.03 eV on average and 0.16 at most with the holes twice as far apart, at the same coverage (21 holes, in PBEsol); by 0.03 eV on average and 0.10 at most with a thicker slab (9 holes, in PBEsol); by 0.01 eV on average and 0.08 at most with a finer k-mesh (15 holes, in PBEsol); by 0.03 eV on average and 0.13 at most with a cutoff of 600 eV and exact projectors (9 holes, in r²SCAN). Between our thin slabs of one compound, the distance of the substrate's own lines from each other varies by up to about 0.4 eV (0.7 in SrTiO₃). No shift of a surface species from a free molecule was checked against measurements, and such a one also has the error of the face's vacuum level. The lines are for this coverage, and include the field of the species in the other cells. In three PBEsol tests outside metals, a quarter of the coverage moved a line by 0.14 to 0.37 eV, or 14 to 27% of the species' change to the vacuum level. A line also depends on its structure: bonds 0.02 Å shorter moved one molecule's Hf 4f by 0.22 eV.", "substrate": {"about": "Its own lines are of a hole on one atom near the clean slab's middle, which is only 4 Å under its outermost atoms, moved by their initial-state shifts to the mean of that element's atoms there.", "binding_energy_eV": {"Al 2p3/2": {"r²SCAN": 77.53, "HSE06": 77.4, "PBEsol": 77.48}, "N 1s": {"r²SCAN": 401.11, "HSE06": 401.12, "PBEsol": 401.35}}, "electronic_permittivity_in_the_slab's_middle_in_r²SCAN": 4.3, "change_of_the_vacuum_level_from_the_clean_face's_in_r²SCAN_eV": -0.62}, "lines": [{"line": "Al 2p3/2", "atom": "Al1", "which_is": "Al in C4H10Al, bonded to 2 C, and to 2 N of the surface", "atoms_like_it_with_itself": 1, "bond_lengths_ang": {"C": [1.98, 2.17], "surface N": [1.92, 1.99]}, "height_over_the_clean_face's_outermost_heavy_atom_ang": 1.4, "binding_energy_eV": {"r²SCAN": 78.47, "HSE06": 78.38, "PBEsol": 78.36}, "shifts": [{"from": "the substrate's own line", "eV": {"r²SCAN": 0.93, "HSE06": 0.98, "PBEsol": 0.88}, "initial-state_part_in_r²SCAN_eV": 0.87, "final-state_part_in_r²SCAN_eV": 0.06}, {"from": "free AlEt3's Al bonded to 3 C", "eV": {"r²SCAN": -0.44, "HSE06": -0.5, "PBEsol": -0.52}, "initial-state_part_in_r²SCAN_eV": 1.1, "final-state_part_in_r²SCAN_eV": -1.54}], "in_r²SCAN": {"bader_charge_without_and_with_the_hole_e": [2.32, 2.33], "species'_gain_of_bader_electrons_with_the_hole": 0.42, "correction_for_the_hole's_images_already_included_eV": 3.59}}, {"line": "C 1s", "atom": "C2", "which_is": "C in C2H5, bonded to 2 H and C, and to Al of the surface", "atoms_like_it_with_itself": 1, "bond_lengths_ang": {"H": [1.09, 1.1], "C": [1.54], "surface Al": [2.02]}, "height_over_the_clean_face's_outermost_heavy_atom_ang": 2.0, "binding_energy_eV": {"r²SCAN": 288.24, "HSE06": 288.24, "PBEsol": 288.39}, "shifts": [{"from": "free AlEt3's C bonded to 2 H, C and Al", "eV": {"r²SCAN": -1.12, "HSE06": -1.16, "PBEsol": -1.09}, "initial-state_part_in_r²SCAN_eV": 0.18, "final-state_part_in_r²SCAN_eV": -1.3}], "in_r²SCAN": {"bader_charge_without_and_with_the_hole_e": [-0.55, -1.25], "species'_gain_of_bader_electrons_with_the_hole": 0.2, "correction_for_the_hole's_images_already_included_eV": 3.69}}, {"line": "C 1s", "atom": "C3", "which_is": "C in C4H10Al, bonded to 2 H, C and Al, and to Al of the surface", "atoms_like_it_with_itself": 1, "bond_lengths_ang": {"H": [1.09, 1.12], "C": [1.55], "Al": [2.17], "surface Al": [2.16]}, "height_over_the_clean_face's_outermost_heavy_atom_ang": 2.1, "binding_energy_eV": {"r²SCAN": 289.18, "HSE06": 289.19, "PBEsol": 289.29}, "shifts": [{"from": "free AlEt3's C bonded to 2 H, C and Al", "eV": {"r²SCAN": -0.18, "HSE06": -0.21, "PBEsol": -0.19}, "initial-state_part_in_r²SCAN_eV": 1.26, "final-state_part_in_r²SCAN_eV": -1.44}], "in_r²SCAN": {"bader_charge_without_and_with_the_hole_e": [-0.88, -1.45], "species'_gain_of_bader_electrons_with_the_hole": 0.18, "correction_for_the_hole's_images_already_included_eV": 3.69}}, {"line": "C 1s", "atom": "C4", "which_is": "C in C4H10Al, bonded to 2 H, C and Al", "atoms_like_it_with_itself": 1, "bond_lengths_ang": {"H": [1.09, 1.09], "C": [1.54], "Al": [1.98]}, "height_over_the_clean_face's_outermost_heavy_atom_ang": 2.9, "binding_energy_eV": {"r²SCAN": 289.05, "HSE06": 289.05, "PBEsol": 289.14}, "shifts": [{"from": "free AlEt3's C bonded to 2 H, C and Al", "eV": {"r²SCAN": -0.31, "HSE06": -0.35, "PBEsol": -0.34}, "initial-state_part_in_r²SCAN_eV": 0.83, "final-state_part_in_r²SCAN_eV": -1.14}], "in_r²SCAN": {"bader_charge_without_and_with_the_hole_e": [-0.59, -1.29], "species'_gain_of_bader_electrons_with_the_hole": 0.17, "correction_for_the_hole's_images_already_included_eV": 3.83}}, {"line": "C 1s", "atom": "C5", "which_is": "C in C2H5, bonded to 3 H and C", "atoms_like_it_with_itself": 1, "bond_lengths_ang": {"H": [1.1, 1.11, 1.11], "C": [1.54]}, "height_over_the_clean_face's_outermost_heavy_atom_ang": 2.2, "binding_energy_eV": {"r²SCAN": 289.65, "HSE06": 289.63, "PBEsol": 289.67}, "shifts": [{"from": "free AlEt3's C bonded to 3 H and C", "eV": {"r²SCAN": -0.69, "HSE06": -0.72, "PBEsol": -0.7}, "initial-state_part_in_r²SCAN_eV": 0.92, "final-state_part_in_r²SCAN_eV": -1.61}], "in_r²SCAN": {"bader_charge_without_and_with_the_hole_e": [-0.13, -1.17], "species'_gain_of_bader_electrons_with_the_hole": 0.18, "correction_for_the_hole's_images_already_included_eV": 3.69}}, {"line": "C 1s", "atom": "C6", "which_is": "C in C4H10Al, bonded to 3 H and C", "atoms_like_it_with_itself": 1, "bond_lengths_ang": {"H": [1.09, 1.09, 1.1], "C": [1.55]}, "height_over_the_clean_face's_outermost_heavy_atom_ang": 2.8, "binding_energy_eV": {"r²SCAN": 289.97, "HSE06": 289.95, "PBEsol": 289.96}, "shifts": [{"from": "free AlEt3's C bonded to 3 H and C", "eV": {"r²SCAN": -0.38, "HSE06": -0.4, "PBEsol": -0.4}, "initial-state_part_in_r²SCAN_eV": 0.95, "final-state_part_in_r²SCAN_eV": -1.33}], "in_r²SCAN": {"bader_charge_without_and_with_the_hole_e": [-0.04, -1.11], "species'_gain_of_bader_electrons_with_the_hole": 0.14, "correction_for_the_hole's_images_already_included_eV": 3.83}}, {"line": "C 1s", "atom": "C7", "which_is": "C in C4H10Al, bonded to 3 H and C", "atoms_like_it_with_itself": 1, "bond_lengths_ang": {"H": [1.09, 1.1, 1.11], "C": [1.54]}, "height_over_the_clean_face's_outermost_heavy_atom_ang": 2.5, "binding_energy_eV": {"r²SCAN": 290.37, "HSE06": 290.36, "PBEsol": 290.33}, "shifts": [{"from": "free AlEt3's C bonded to 3 H and C", "eV": {"r²SCAN": 0.02, "HSE06": 0.01, "PBEsol": -0.04}, "initial-state_part_in_r²SCAN_eV": 1.58, "final-state_part_in_r²SCAN_eV": -1.56}], "in_r²SCAN": {"bader_charge_without_and_with_the_hole_e": [0.0, -1.13], "species'_gain_of_bader_electrons_with_the_hole": 0.15, "correction_for_the_hole's_images_already_included_eV": 3.75}}, {"line": "Al 2p3/2", "atom": "Al8", "which_is": "surface Al bonded to 3 N, and to C of the species", "atoms_like_it_with_itself": 1, "bond_lengths_ang": {"N": [1.88, 1.91, 1.93], "species C": [2.02]}, "height_over_the_clean_face's_outermost_heavy_atom_ang": 0.1, "binding_energy_eV": {"r²SCAN": 77.51, "HSE06": 77.39, "PBEsol": 77.45}, "shifts": [{"from": "the substrate's own line", "eV": {"r²SCAN": -0.03, "HSE06": -0.02, "PBEsol": -0.03}, "initial-state_part_in_r²SCAN_eV": -0.09, "final-state_part_in_r²SCAN_eV": 0.06}], "in_r²SCAN": {"bader_charge_without_and_with_the_hole_e": [2.36, 2.53], "correction_for_the_hole's_images_already_included_eV": 3.46}}, {"line": "Al 2p3/2", "atom": "Al9", "which_is": "surface Al bonded to 3 N, and to C of the species", "atoms_like_it_with_itself": 1, "bond_lengths_ang": {"N": [1.84, 1.87, 1.88], "species C": [2.16]}, "height_over_the_clean_face's_outermost_heavy_atom_ang": 0.0, "binding_energy_eV": {"r²SCAN": 78.42, "HSE06": 78.32, "PBEsol": 78.31}, "shifts": [{"from": "the substrate's own line", "eV": {"r²SCAN": 0.89, "HSE06": 0.92, "PBEsol": 0.83}, "initial-state_part_in_r²SCAN_eV": 0.81, "final-state_part_in_r²SCAN_eV": 0.08}], "in_r²SCAN": {"bader_charge_without_and_with_the_hole_e": [2.4, 2.62], "correction_for_the_hole's_images_already_included_eV": 3.44}}, {"line": "N 1s", "atom": "N10", "which_is": "surface N bonded to 3 Al, and to Al of the species", "atoms_like_it_with_itself": 2, "bond_lengths_ang": {"Al": [1.86, 1.87, 1.88], "species Al": [1.92]}, "height_over_the_clean_face's_outermost_heavy_atom_ang": 0.0, "binding_energy_eV": {"r²SCAN": 401.05, "HSE06": 401.06, "PBEsol": 401.28}, "shifts": [{"from": "the substrate's own line", "eV": {"r²SCAN": -0.06, "HSE06": -0.06, "PBEsol": -0.07}, "initial-state_part_in_r²SCAN_eV": -0.18, "final-state_part_in_r²SCAN_eV": 0.12}], "in_r²SCAN": {"bader_charge_without_and_with_the_hole_e": [-2.4, -1.77], "range_of_the_like_atoms'_initial-state_shifts_from_this_one_eV": [0.0, 0.23], "correction_for_the_hole's_images_already_included_eV": 3.44}}], "agreement_of_the_functionals": {"shifts_whose_sign_they_agree_on": 8, "shifts_whose_sign_they_disagree_on": 0, "other_shifts_within_0.1_eV_of_zero_in_one_or_more": 3, "their_mean_span": "0.05 eV, or 11% of the shifts' mean size"}, "clean_face's_top_atoms'_binding_energies_in_r²SCAN_eV": ["N bonded to 3 Al, 0.0 Å deep: 400.17", "Al bonded to 3 N, 0.2 Å deep: 78.31", "Al bonded to 4 N, 0.8 Å deep: 77.14", "N bonded to 4 Al, 0.8 Å deep: 401.69"], "structure": {"about": "In Å, with z along the outward normal. The atoms with lines are numbered, and the rest of the species and the slab's nearest atoms follow.", "cell_ang": [[10.556, 0.0, 0.0], [-4.685, 8.773, 0.0], [0.0, 0.0, 23.0]], "atoms": ["Al1 0.00 0.00 0.00", "C2 -0.95 -3.10 0.61", "C3 1.67 -1.21 0.67", "C4 -0.53 1.22 1.46", "C5 -2.26 -3.89 0.78", "C6 2.67 -0.27 1.39", "C7 -0.48 2.69 1.05", "Al8 -0.70 -2.46 -1.29", "Al9 1.97 -0.91 -1.45", "N10 1.07 0.73 -1.42", "H -0.45 3.40 1.88", "H 0.44 2.91 0.46", "H -1.37 2.99 0.48", "H -1.54 0.99 1.83", "H 0.13 1.07 2.32", "H 2.21 0.19 2.26", "H 3.55 -0.82 1.73", "H 3.01 0.55 0.75", "H 2.25 -2.06 0.23", "H 1.11 -1.80 1.39", "H -2.44 -4.25 1.80", "H -3.13 -3.24 0.58", "H -2.27 -4.81 0.17", "H -0.12 -3.75 0.92", "H -0.98 -2.28 1.34", "N 0.93 -2.20 -2.26", "Al -0.50 0.56 -2.40", "Al 2.25 1.99 -2.17", "N 3.67 -0.72 -2.20", "N -1.79 -3.64 -2.28", "N -1.39 -0.65 -1.27", "Al -3.45 -3.73 -1.52", "Al -6.24 -5.18 -1.56", "N 3.90 2.18 -1.41", "N -4.28 -2.15 -1.39", "N -7.06 -3.62 -1.41", "Al -11.45 -5.31 -2.19", "N -9.79 -5.10 -1.44", "Al -8.96 -6.63 -1.65", "N -7.24 -6.56 -2.29", "N -4.51 -5.10 -2.20", "Al 4.75 0.64 -1.61", "Al -3.13 -0.94 -2.10", "Al 0.67 -1.68 -4.06", "Al -8.70 -3.84 -2.20", "Al 3.40 -0.19 -4.06", "N 2.51 1.49 -4.02", "N -0.20 0.01 -4.13", "Al -5.94 -2.38 -2.16"]}, "run_times": ["the ground state of a slab in VASP, in PBEsol and then r²SCAN and then HSE06, with its answer to a field (118 atoms): 456 s on 16 vCPUs (Intel Xeon).", "a core hole of a slab in VASP, in PBEsol and then r²SCAN and then HSE06, 10 runs (118 atoms): 308 to 465 s each on 16 vCPUs (AMD EPYC, Intel Xeon)."]}